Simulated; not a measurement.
{"property": "core-level binding energies and their shifts (XPS)", "surface": "fluorinated monoclinic HfO₂(-111), with 18.3 F per nm²", "species": "BF3 (boron trifluoride), adsorbed whole. 1 of its F is bonded to 1 Hf of the surface; its B is bonded to 1 F of the surface. Within the slab 1 Hf–F bond opened.", "structure_from": "r²SCAN+rVV10 in our DFT code relaxed it, after a search with a learned potential. It's the lowest structure found in which the adsorbate stays whole, and its reactions, which may lead lower, weren't searched for. In that functional it lies at -0.67 eV from the clean slab and the free adsorbate.", "series": ["Core levels after adsorption of compounds of B on fluorinated monoclinic HfO₂(-111), with 18.3 F per nm², changing the ligands", "Core levels after adsorption of the compounds MF3 on fluorinated monoclinic HfO₂(-111), with 18.3 F per nm², changing the central atom M", "Core levels after adsorption of BF3 on fluorinated crystalline oxides, changing the oxide", "Core levels after adsorption of BF3 on monoclinic HfO₂(-111), changing how the surface is ended"], "slab": "The slab was cut from the bulk crystal, with 3 trilayers, of which the lowest is held. Some of the top layer's O were each exchanged for two F, at places that were sought with the learned potential PET-MAD and ranked in r²SCAN+rVV10. That layer is an oxyfluoride, with about a quarter of the F below the surface. Its back has the same ending, which is held too. Here its cell has 51 F, 36 Hf, 48 O and B in all, on 1.31 nm², which makes 0.76 of the added species per nm². The clean face is metastable, as a rearranged form of a slab of 132 atoms lies about 2.0 eV lower in r²SCAN+rVV10.", "definition": "A binding energy is the energy that takes one electron out of that atom's core shell, with the other electrons relaxed and the nuclei held, as in the main line of an X-ray photoelectron spectrum (XPS). It counts from the clean face's vacuum level, with the substrate's own lines held where they are on the clean face, as spectra are aligned in practice. A measured spectrum counts from the sample's Fermi level, and so lies several eV lower, so it's the distances between the lines here, the substrate's included, that compare with one. A shift is this line less the other, so that a positive one is a higher binding energy. Its initial-state part is the change in the depth of the shell's Kohn–Sham level without a hole, and its final-state part is the rest, which is negative where the hole is better screened. Satellites, multiplets and vibrations are left out.", "method": "Plane-wave PAW DFT in VASP 6.6.1, in r²SCAN, HSE06 and PBEsol, all on that one structure, with a cutoff of 450 eV, real-space projectors, Gaussian smearing of 0.05 eV, the Γ point, and the Coulomb kernel cut off across the vacuum. The PAW files are F, Hf_sv_GW, O and B. Each energy is the difference of two self-consistent total energies, with and without the hole (ΔSCF). The hole is spherical and has no spin, and the rest of the core is frozen. The runs have no spin. The electron leaves the slab. Our own classical correction turns the thin slab, with a hole in every cell, into a thick solid with one hole. It treats the hole as a charge in a layered dielectric (after Komsa and Pasquarello, Phys. Rev. Lett. 110, 095505, 2013), whose permittivity is the slab's own answer to a field in r²SCAN. With a hole the bands' fillings are held, with few or no empty bands, so VASP's warnings of too few bands and of their order are expected. The energy is minimised until a step gains under 3 meV, or for at most 16 steps (twice, if those still gain over 30), in PBEsol from the ground state's orbitals, and then in each other functional from the last one's. That aims at the state which grows out of the ground state, though where the hole pulls an empty level down, electrons can drift into it. Charges are Bader's, from critic2, and count the hole's own. They're only a rough guide to a shift, since a hole makes its atom's basin swell, and the border between two atoms of one element moves easily. So a species' gain of Bader electrons overstates what the hole draws from the slab, most of all where its atom is bonded to the surface. A bond here is a distance within about 0.4 Å of the sum of two covalent radii.", "scale": "The calculation gives only differences, so each functional is made to match one measured line of each element, which no shift depends on: B 1s at 199.98 eV in BCl3 gas (as given by Beach, 1985); F 1s at 694.31 eV in HF gas (as given by Beach, 1985); Hf 4f7/2 at 14.2 eV from the Fermi level in hafnium (as given by the X-Ray Data Booklet), with HSE06 made to match r²SCAN on HfCl4 gas instead; O 1s at 539.9 eV in H2O gas (as given by Ozaki et al., 2016). ", "known_errors": "Our lab check was on OH, water and small molecules on oxides, half of them on TiO₂. r²SCAN missed 14 measured shifts between two lines of one element in one sample by 0.30 eV on average, or 11% of their mean size (HSE06 by 0.31 eV and PBEsol by 0.29 eV), and by 1.1 at most, and had the right sign in 14 of the 14 of 0.2 eV or more. It missed 4 distances between lines of unlike elements by 0.34 eV on average, or 0.16% (HSE06 by 0.26 eV and PBEsol by 0.53 eV), and by 0.5 at most. That met our own marks. It had no case like this one, with such a species on this sort of substrate, so these values' errors may be larger. A transition metal's own line in a compound is less sure: r²SCAN missed 6 measured shifts of Ti, Cr, Fe and Co between gases by 0.45 eV on average, or 18% (HSE06 by 0.30 eV). The scale of Hf is set in a metallic crystal, and carries over to other materials less well. On such scales r²SCAN's binding energies of gases were off from measurements by -0.1 to +0.1 eV for Sn, -1.2 to -0.3 eV for Ti, -1.1 to -0.3 eV for Cr, +0.3 to +0.4 eV for Fe and +0.2 to +0.9 eV for Co (at most 0.3%), and no other element was tested. A distance between such a line and another element's has that error too, and shifts between like compounds should be surer. On the molecules by which we chose the PAW files, r²SCAN's shifts differed on average from those of all-electron PySCF, whose whole core relaxes, by 0.10 eV for B (3%; 5 molecules; 0.12 eV in the final-state part alone), 0.03 eV for F (3%; 8 molecules; 0.01 eV in the final-state part alone), 0.04 eV for Hf (2%; 3 molecules; 0.25 eV in the final-state part alone) and 0.03 eV for O (2%; 8 molecules; 0.05 eV in the final-state part alone). In tests on a few insulators and semiconductors, a line moved by 0.03 eV on average and 0.16 at most with the holes twice as far apart, at the same coverage (21 holes, in PBEsol); by 0.03 eV on average and 0.10 at most with a thicker slab (9 holes, in PBEsol); by 0.01 eV on average and 0.08 at most with a finer k-mesh (15 holes, in PBEsol); by 0.03 eV on average and 0.13 at most with a cutoff of 600 eV and exact projectors (9 holes, in r²SCAN). Between our thin slabs of one compound, the distance of the substrate's own lines from each other varies by up to about 0.4 eV (0.7 in SrTiO₃). No shift of a surface species from a free molecule was checked against measurements, and such a one also has the error of the face's vacuum level. The lines are for this coverage, and include the field of the species in the other cells. In three PBEsol tests outside metals, a quarter of the coverage moved a line by 0.14 to 0.37 eV, or 14 to 27% of the species' change to the vacuum level. A line also depends on its structure: bonds 0.02 Å shorter moved one molecule's Hf 4f by 0.22 eV.", "substrate": {"about": "Its own lines are of a hole on one atom near the clean slab's middle, which is only 5 Å under its outermost atoms, moved by their initial-state shifts to the mean of that element's atoms there.", "binding_energy_eV": {"Hf 4f7/2": {"r²SCAN": 23.8, "HSE06": 23.9, "PBEsol": 23.3}, "O 1s": {"r²SCAN": 537.84, "HSE06": 537.95, "PBEsol": 537.83}}, "standard_deviation_of_those_atoms'_levels_in_r²SCAN_eV": {"Hf": 0.08, "O": 0.21}, "electronic_permittivity_in_the_slab's_middle_in_r²SCAN": 4.4, "change_of_the_vacuum_level_from_the_clean_face's_in_r²SCAN_eV": 0.46}, "lines": [{"line": "B 1s", "atom": "B1", "which_is": "B in BF3, bonded to 3 F, and to F of the surface", "atoms_like_it_with_itself": 1, "bond_lengths_ang": {"F": [1.32, 1.33, 1.47], "surface F": [1.57]}, "height_over_the_clean_face's_outermost_heavy_atom_ang": 0.7, "binding_energy_eV": {"r²SCAN": 201.57, "HSE06": 201.54, "PBEsol": 201.32}, "shifts": [{"from": "free BF3's B bonded to 3 F", "eV": {"r²SCAN": -1.35, "HSE06": -1.32, "PBEsol": -1.43}, "initial-state_part_in_r²SCAN_eV": 0.53, "final-state_part_in_r²SCAN_eV": -1.88}], "in_r²SCAN": {"bader_charge_without_and_with_the_hole_e": [2.47, 2.42], "species'_gain_of_bader_electrons_with_the_hole": 0.31, "correction_for_the_hole's_images_already_included_eV": 2.67}}, {"line": "F 1s", "atom": "F2", "which_is": "F in BF3, bonded to B, and to Hf of the surface", "atoms_like_it_with_itself": 1, "bond_lengths_ang": {"B": [1.47], "surface Hf": [2.2]}, "height_over_the_clean_face's_outermost_heavy_atom_ang": -0.1, "binding_energy_eV": {"r²SCAN": 693.39, "HSE06": 693.4, "PBEsol": 693.23}, "shifts": [{"from": "free BF3's F bonded to B", "eV": {"r²SCAN": -1.42, "HSE06": -1.41, "PBEsol": -1.55}, "initial-state_part_in_r²SCAN_eV": 0.76, "final-state_part_in_r²SCAN_eV": -2.18}], "in_r²SCAN": {"bader_charge_without_and_with_the_hole_e": [-0.81, -0.03], "species'_gain_of_bader_electrons_with_the_hole": 0.15, "correction_for_the_hole's_images_already_included_eV": 2.54}}, {"line": "F 1s", "atom": "F3", "which_is": "F in BF3, bonded to B", "atoms_like_it_with_itself": 2, "bond_lengths_ang": {"B": [1.32]}, "height_over_the_clean_face's_outermost_heavy_atom_ang": 1.3, "binding_energy_eV": {"r²SCAN": 692.76, "HSE06": 692.76, "PBEsol": 692.69}, "shifts": [{"from": "free BF3's F bonded to B", "eV": {"r²SCAN": -2.05, "HSE06": -2.05, "PBEsol": -2.1}, "initial-state_part_in_r²SCAN_eV": -0.73, "final-state_part_in_r²SCAN_eV": -1.32}], "in_r²SCAN": {"bader_charge_without_and_with_the_hole_e": [-0.82, 0.02], "species'_gain_of_bader_electrons_with_the_hole": 0.1, "range_of_the_like_atoms'_initial-state_shifts_from_this_one_eV": [0.0, 0.06], "correction_for_the_hole's_images_already_included_eV": 2.78}}, {"line": "Hf 4f7/2", "atom": "Hf4", "which_is": "surface Hf bonded to 3 O and 4 F, and to F of the species", "atoms_like_it_with_itself": 1, "bond_lengths_ang": {"O": [1.97, 2.05, 2.28], "F": [2.03, 2.06, 2.13, 2.39], "species F": [2.2]}, "height_over_the_clean_face's_outermost_heavy_atom_ang": -2.1, "binding_energy_eV": {"r²SCAN": 24.91, "HSE06": 25.05, "PBEsol": 24.35}, "shifts": [{"from": "the substrate's own line", "eV": {"r²SCAN": 1.11, "HSE06": 1.15, "PBEsol": 1.05}, "initial-state_part_in_r²SCAN_eV": 0.79, "final-state_part_in_r²SCAN_eV": 0.32}], "in_r²SCAN": {"bader_charge_without_and_with_the_hole_e": [2.74, 2.94], "correction_for_the_hole's_images_already_included_eV": 2.26}}, {"line": "F 1s", "atom": "F5", "which_is": "surface F bonded to Hf, and to B of the species", "atoms_like_it_with_itself": 1, "bond_lengths_ang": {"Hf": [2.07], "species B": [1.57]}, "height_over_the_clean_face's_outermost_heavy_atom_ang": -0.5, "binding_energy_eV": {"r²SCAN": 693.26, "HSE06": 693.27, "PBEsol": 693.09}, "in_r²SCAN": {"bader_charge_without_and_with_the_hole_e": [-0.78, -0.03], "correction_for_the_hole's_images_already_included_eV": 2.48}}, {"line": "Hf 4f7/2", "atom": "Hf6", "which_is": "surface Hf bonded to 4 F and 4 O", "atoms_like_it_with_itself": 1, "bond_lengths_ang": {"F": [2.06, 2.07, 2.18, 2.19], "O": [2.08, 2.13, 2.18, 2.28]}, "height_over_the_clean_face's_outermost_heavy_atom_ang": -2.3, "binding_energy_eV": {"r²SCAN": 25.13, "HSE06": 25.27, "PBEsol": 24.55}, "shifts": [{"from": "the substrate's own line", "eV": {"r²SCAN": 1.33, "HSE06": 1.37, "PBEsol": 1.25}, "initial-state_part_in_r²SCAN_eV": 1.08, "final-state_part_in_r²SCAN_eV": 0.25}], "in_r²SCAN": {"bader_charge_without_and_with_the_hole_e": [2.75, 2.93], "correction_for_the_hole's_images_already_included_eV": 2.25}}, {"line": "F 1s", "atom": "F7", "which_is": "surface F bonded to Hf", "atoms_like_it_with_itself": 1, "bond_lengths_ang": {"Hf": [1.91]}, "height_over_the_clean_face's_outermost_heavy_atom_ang": -0.5, "binding_energy_eV": {"r²SCAN": 691.15, "HSE06": 691.14, "PBEsol": 691.06}, "in_r²SCAN": {"bader_charge_without_and_with_the_hole_e": [-0.68, 0.05], "correction_for_the_hole's_images_already_included_eV": 2.39}}], "agreement_of_the_functionals": {"shifts_whose_sign_they_agree_on": 5, "shifts_whose_sign_they_disagree_on": 0, "their_mean_span": "0.10 eV, or 7% of the shifts' mean size"}, "clean_face's_top_atoms'_binding_energies_in_r²SCAN_eV": ["F bonded to Hf, 0.0 Å deep: 690.96", "Hf bonded to 5 F and 3 O, 1.8 Å deep: 24.59", "F bonded to 2 Hf, 0.9 Å deep: 692.22", "F bonded to 3 Hf, 1.4 Å deep: 693.89", "Hf bonded to 5 F and 4 O, 2.1 Å deep: 25.17", "Hf bonded to 3 O and 4 F, 2.2 Å deep: 24.73", "Hf bonded to 3 F and 4 O, 2.7 Å deep: 24.60"], "structure": {"about": "In Å, with z along the outward normal. The atoms with lines are numbered, and the rest of the species and the slab's nearest atoms follow.", "cell_ang": [[11.87, 0.0, 0.0], [-4.945, 11.033, 0.0], [0.0, 0.0, 23.0]], "atoms": ["B1 0.00 0.00 0.00", "F2 1.07 -0.65 -0.77", "F3 -0.72 -0.90 0.65", "Hf4 1.89 -0.89 -2.80", "F5 -0.89 0.50 -1.19", "Hf6 -0.55 1.46 -2.99", "F7 -2.84 2.63 -1.20", "F 0.47 1.08 0.62", "Hf -3.82 2.82 -2.83", "O 1.45 1.02 -2.70", "F 3.37 -1.39 -1.50", "O 1.82 -1.33 -4.80", "F 0.71 -2.50 -2.28", "F 0.12 2.85 -1.62", "O -0.23 -0.56 -3.57", "F 3.82 -0.42 -3.56", "O -0.96 1.41 -5.12", "F -2.64 0.83 -3.00", "F -1.80 3.22 -3.39", "O 0.64 3.18 -3.90", "F 2.96 -3.00 -3.18", "F -5.01 1.30 -2.13", "O -4.25 4.71 -2.54", "F -2.23 -1.99 -1.81", "F -3.66 -0.33 -0.66", "F -1.58 5.38 -1.82", "Hf 2.28 2.85 -2.44", "F 2.58 3.32 -0.65", "Hf 4.97 -2.27 -2.74", "Hf 0.16 -0.40 -5.75", "F 3.97 1.62 -1.82", "Hf -1.12 -2.44 -3.41"]}, "run_times": ["the ground state of a slab in VASP, in PBEsol and then r²SCAN and then HSE06, with its answer to a field (136 atoms): 3,057 s on 16 vCPUs (Intel Xeon).", "a core hole of a slab in VASP, in PBEsol and then r²SCAN and then HSE06, 7 runs (136 atoms): 2,488 to 3,544 s each on 16 vCPUs (AMD EPYC)."]}